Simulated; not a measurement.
{"formula": "Zr2NiRuBi2", "space_group": "I-42d", "property": "large polarons", "method": {"name": "r²SCAN, by Fröhlich's model and Feynman's solution of it, from the band masses, the Born charges and the vibrations at Γ", "program": "dft", "known_error": "In our tests on six simple semiconductors and halides, the electrons' coupling lay within 20% of the value that follows from measurements in five (listed by Devreese, arXiv:cond-mat/0004497) and was half of it in CuCl (whose measured phonon we took from memory), and holes, edges of d or f bands and compounds of Pb, Bi or Po weren't tested."}, "notes": ["Spin–orbit coupling is left out. Where an edge is made of the levels of Bi, other than s levels, it can change that carrier's mass severalfold, and the other values change with the mass.", "Masses are in electron masses, at the polar phonons' energy from each band edge, and α is the Fröhlich coupling. The model leaves out short-range forces, which can trap a carrier whatever its α.", "Here k is in the reciprocal vectors of the cell that is given.", "The remaining notes are on the crystal's structure and ground state.", "Without spin–orbit coupling, the gap in r²SCAN of a compound of Pb, Bi or Po can be far wider than the real one, as it is in PbTe and Bi₂Te₃."], "caution": "Some of these results are doubtful; see the notes after them.", "structure": {"cell": {"a": 6.333, "c": 12.638}, "sites": [["Zr", "8d", 0.2538, 0.25, 0.125], ["Ni", "4a", 0, 0, 0], ["Ru", "4b", 0, 0, 0.5], ["Bi", "8d", 0.7592, 0.25, 0.125]], "relaxed_in": "r²SCAN", "starting_structure": "a calculated one from the Open Quantum Materials Database"}, "values": {"electron_frohlich_coupling": 0.271, "electron_polaron_binding_meV": 7.8, "electron_polaron_mass_m_e": 0.71, "hole_frohlich_coupling": 0.232, "hole_polaron_binding_meV": 6.7, "hole_polaron_mass_m_e": 0.56, "mean_longitudinal_polar_phonon_meV": 29}, "ground_state": {"method": "r²SCAN", "program": "dft", "energy_above_hull_meV_per_atom": 0, "magnetic_order": "none"}, "notes_on_the_results": {"notes": ["ε∞ is 19.60 and ε₀ is 27.8, and 1/ε∞ − 1/ε₀, as a mean over directions, is 0.0150. The longitudinal polar modes that screen most lie at about 30 meV.", "Electrons, at a point near k = (0, 0, 0.72): the conductivity mass is 0.68, and α uses ⟨√m⟩² = 0.68. Summed over the polar modes, α is 0.27, and with a mean phonon of 29 meV the length √(ħ/2mω) is 14.0 Å. The polaron is bound by 7.8 meV, and its mass is 0.71.", "Holes, at Γ: the conductivity mass is 0.54, and α uses ⟨√m⟩² = 0.50. Summed over the polar modes, α is 0.23, and with a mean phonon of 29 meV the length √(ħ/2mω) is 16.3 Å. The polaron is bound by 6.7 meV, and its mass is 0.56.", "Each band within 0.12 eV of an edge is calculated out to 0.4 Å⁻¹ from it, and interpolated smoothly between the calculated directions. The conductivity mass is from the carriers' mean squared speed in those bands, by Boltzmann's weights. Their kT is set to two fifths of the phonons' energy, so that a parabolic band's current would be carried at that energy.", "For the coupling and the range of masses, a band is taken as a parabola in each direction, which understates α and the polaron's mass where it flattens further out. Where it doesn't reach the phonons' energy, the parabola is fitted where it comes nearest to that, and is rough. In the coupling, a split-off band counts by its Boltzmann factor at 300 K, or is left out if it's over 0.04 eV away and flat in some direction. A polaron's mass is the conductivity mass times the factor that Feynman's whole solution gives for the ellipsoid that best fits its band.", "With so narrow a calculated gap, ε∞ and a light band's mass can be far off, and the polarons' values with them."]}, "run_times": {"this_property": ["r²SCAN DFPT Γ-point phonons, permittivity and Born charges with their ground state (12 atoms, 5×5×5 k-mesh, further k-points of its own for the field's response): 1.7 min on 16 vCPUs (Intel Xeon).", "r²SCAN single point with band energies, 3 runs (12 atoms, 5×5×5 k-mesh): from 13 s (bands at 1 k-point) to 33 s (bands at 49 k-points) on 4 vCPUs (Intel Xeon), summing to 78 s.", "Together these used 32 vCPU-minutes."]}}